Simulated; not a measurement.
{"material": "amorphous Si₆₄La₂₂Mg₈K₆ oxide", "nominal_atomic_percent": {"K": 2.21, "La": 8.09, "Mg": 2.94, "O": 63.24, "Si": 23.53}, "how_its_cells_were_made": "The learned potential PET-MAD-S 1.6 cooled 6 melts of about 98 atoms (starting temperature 3600 to 4400 K) at 79 to 97 K/ps, with its pressure corrected to DFT's, to 45% of their starting temperature, and then to 300 K in a few ps. VASP, in r²SCAN+rVV10 without spin, then relaxed each glass's atoms and volume at 0 K. Springs kept the hot anions from pairing. So fast a quench leaves more disorder than a real glass has, and the composition may really crystallise or unmix.", "cell": "Number 4 of 6. One cell's values scatter about the glass's.", "atoms_in_the_cell": {"K": 2, "La": 8, "Mg": 3, "O": 62, "Si": 23}, "structure": {"method": "A learned potential's quench, last relaxed in r²SCAN+rVV10 by our DFT code.", "cubic_cell_side_angstrom": 11.102, "positions_angstrom": {"K": [[9.82, 11.09, 9.94], [9.36, 7.03, 8.12]], "La": [[3.09, 10.3, 10.99], [8.46, 6.17, 1.55], [2.15, 6.98, 5.6], [2.31, 10.42, 3.9], [8.75, 2.29, 2.1], [5.43, 1.73, 5.51], [2.4, 2.66, 8.01], [0.33, 4.14, 0.16]], "Mg": [[3.48, 2.87, 2.69], [0.72, 8.0, 0.78], [10.88, 10.07, 6.04]], "O": [[10.55, 7.59, 2.11], [7.13, 8.73, 8.56], [4.4, 6.86, 1.58], [3.64, 0.63, 6.98], [2.47, 1.91, 4.16], [4.76, 9.36, 7.58], [9.13, 0.92, 7.09], [9.05, 3.54, 6.85], [2.49, 9.88, 8.6], [0.19, 2.28, 7.86], [7.65, 1.12, 4.84], [10.06, 4.85, 9.36], [7.42, 9.97, 10.8], [9.04, 9.92, 5.62], [4.63, 0.17, 3.9], [1.78, 2.93, 1.65], [4.59, 9.49, 2.05], [7.26, 4.21, 2.46], [3.43, 7.97, 3.89], [10.82, 1.75, 0.61], [5.36, 0.51, 10.65], [4.91, 3.67, 3.8], [9.22, 9.76, 2.81], [0.31, 8.89, 4.37], [1.57, 7.28, 8.53], [0.11, 1.39, 3.1], [5.0, 5.35, 8.49], [4.58, 3.38, 6.87], [2.1, 4.61, 9.52], [7.87, 1.38, 0.24], [5.65, 5.45, 10.97], [6.41, 6.06, 4.11], [2.56, 9.41, 6.07], [1.87, 0.24, 1.56], [0.99, 6.38, 10.97], [3.44, 6.88, 10.23], [6.5, 0.13, 1.93], [8.81, 7.72, 3.98], [0.2, 3.27, 4.88], [8.89, 3.97, 0.31], [7.12, 3.73, 5.03], [5.57, 8.13, 10.62], [10.37, 4.33, 2.52], [5.18, 3.07, 9.79], [6.64, 9.58, 3.9], [9.02, 2.45, 9.17], [8.2, 7.36, 10.54], [2.36, 8.61, 1.58], [4.85, 6.1, 6.07], [6.52, 8.11, 6.08], [3.09, 1.5, 10.09], [0.85, 5.76, 4.27], [11.09, 9.22, 7.77], [9.44, 5.08, 4.8], [6.8, 10.73, 6.76], [7.24, 8.05, 1.91], [0.89, 9.21, 10.35], [2.7, 5.11, 6.95], [4.52, 2.33, 1.2], [7.37, 4.48, 9.24], [7.56, 5.78, 6.48], [0.74, 0.57, 5.45]], "Si": [[0.93, 1.56, 1.65], [10.84, 4.64, 4.05], [7.87, 8.83, 3.15], [8.34, 4.5, 5.8], [4.5, 1.97, 10.78], [2.03, 6.2, 9.74], [4.78, 6.8, 0.01], [8.81, 3.96, 9.78], [6.8, 0.23, 0.32], [5.6, 10.4, 2.98], [0.88, 1.86, 4.5], [3.39, 10.17, 7.22], [7.13, 8.48, 10.2], [5.82, 4.54, 9.62], [8.21, 0.11, 5.96], [4.29, 4.95, 7.08], [1.15, 8.88, 8.79], [6.37, 6.57, 5.66], [9.7, 2.31, 7.69], [6.32, 4.43, 3.73], [6.33, 9.24, 7.24], [10.18, 8.5, 3.4], [3.69, 8.1, 2.33]]}}, "density": {"method": "The volume that VASP's r²SCAN+rVV10 gave after the learned potential's quench.", "known_error": "It was 4% from the measured density (root mean square) in 45 oxide glasses and dense films.", "g_per_cm3": 3.52}, "thermal_conductivity": {"method": "Calculated by the harmonic theory of Allen and Feldman, in r²SCAN+rVV10 without spin, by our plane-wave PAW DFT code. That relaxed the cell's atoms again at its volume, to 0.003 eV/Å, and found its force constants by perturbation theory, at 500 eV and Γ. They were interpolated to 4×4×4 wavevectors, with the long-ranged forces of the Born charges. A mode's diffusivity sums its couplings to the others by the heat flux, and we gave that sum's delta function a Gaussian's standard deviation of 1.4 meV, which is four spacings of the lower half of the modes. The modes have Bose–Einstein statistics, and the structure is frozen at every temperature. Anharmonicity, the long free paths of sound waves, any electrons' heat and a film's interfaces are left out.", "known_error": "It usually reads low, and it failed its check on films. For about 55 bulk oxide glasses at room temperature, it gave a median 0.8 of the measured value, and 0.65 to 1.1 for eight in ten. About a quarter of those were measured as diffusivities, which we multiplied by our own heat capacities. For 19 oxide and nitride films the median was 0.8 too, but that range was 0.5 to 1.6, and it predicted the changes between one laboratory's films no better than assuming none. In–Zn and In–Ga–Zn oxides read 0.45 to 0.75, and no oxide of Hf or Zr could be checked. Other temperatures are nearly unchecked, and the cold values can be much lower still, as Si₃N₄'s was at 100 K.", "at_300_k_w_per_m_k": 0.675, "along_x_y_and_z_at_300_k_w_per_m_k": [0.697, 0.684, 0.643], "by_temperature_w_per_m_k": {"100 K": 0.368, "150 K": 0.489, "200 K": 0.572, "250 K": 0.631, "300 K": 0.675, "400 K": 0.735, "500 K": 0.773, "600 K": 0.797}}, "dielectric_response": {"method": "Perturbation theory in r²SCAN+rVV10 by our DFT code, on a shifted 2×2×2 mesh, with the ions' part from the harmonic modes at Γ. One soft mode can dominate that part in a cell.", "known_error": "These weren't themselves checked against measurements. In 356 oxide cells both constants were a median 2% above those of a method in VASP, whose static constant erred by about 25% against measured oxides. That one was 1.6 to 1.8 times too high for five of nine films with much La or Zr, and only 0.4 to 0.6 of the four highest measured constants, those of Nb₂O₅, SrTa₂O₆, LaLuO₃ and a bismuth borate.", "electronic_dielectric_constant": 2.76, "static_dielectric_constant": 8.7, "mean_born_charges_e": {"K": 1.23, "La": 3.91, "Mg": 1.99, "O": -1.82, "Si": 3.18}}, "run_times": ["r²SCAN+rVV10 relaxation, perturbation theory with a field and Allen–Feldman sums in our DFT code (98 atoms): 538 s on 16 vCPUs (AMD EPYC)."]}